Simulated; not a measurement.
{"formula": "Cu6ScO8", "space_group": "Fm-3m", "property": "electric field gradients and quadrupole couplings", "method": {"name": "r²SCAN", "program": "dft", "known_error": "In our tests on 74 crystals, none a known magnet or with a U, 83 quadrupole couplings lay typically 10% from the measured ones, but small ones can be far off, and in four salts with nearly degenerate d orbitals Fe's Mössbauer splittings were mostly 1.6 to 3 times too large."}, "notes": ["The gradients are for atoms at rest. Vzz is the tensor's principal value of largest size. A coupling is the size of eQVzz/h, for the isotope's tabulated quadrupole moment Q (Stone, IAEA, INDC(NDS)-0833, 2021).", "The remaining notes are on the crystal's structure and ground state.", "Without a U, r²SCAN can turn an insulating oxide or halide with moments into a metal.", "r²SCAN can give a metal moments that are too large, or that the real one lacks, and can choose the wrong order."], "caution": "Some of these results are doubtful; see the notes after them.", "structure": {"cell": {"a": 9.092}, "sites": [["Cu", "24d", 0, 0.25, 0.25], ["Sc", "4a", 0, 0, 0], ["O", "32f", 0.1407, 0.1407, 0.1407]], "relaxed_in": "r²SCAN", "starting_structure": "a calculated one, made by putting other elements into a structure from the Materials Project or the Crystallography Open Database and relaxing it with the learned potential PET-OMat"}, "values": {"sites": {"Cu": {"Vzz_1e21_V_per_m2": 0.8, "asymmetry": 0.32, "isotope": "63Cu", "quadrupole_coupling_size_MHz": 4.23, "highest_NQR_line_MHz": 2.15}, "Sc": {"Vzz_1e21_V_per_m2": -0.56, "asymmetry": 0.01, "isotope": "45Sc", "quadrupole_coupling_size_MHz": 2.96, "highest_NQR_line_MHz": 0.635}, "O": {"Vzz_1e21_V_per_m2": -10.5, "asymmetry": 0.17, "isotope": "17O", "quadrupole_coupling_size_MHz": 6.47, "highest_NQR_line_MHz": 1.93}}}, "ground_state": {"method": "r²SCAN", "program": "dft", "energy_above_hull_meV_per_atom": 18, "magnetic_order": "ferrimagnetic"}, "notes_on_the_results": {"notes": ["By Löwdin's projections, Cu's d orbitals hold 9.29 electrons, and dxy + dx²−y² − (dxz + dyz)/2 − dz² is −0.13, with z along the axis of Vzz. These counts move charge from anions to cations, so they compare only between sites with like neighbours, and to about 0.03 electron. A positive imbalance makes Vzz more positive, but uneven p orbitals, which aren't counted, often outweigh it.", "At Sc and O, a coarser mesh of k-points may change the gradient by up to a quarter, or by 0.04 × 10²¹ V/m² where it is small.", "The gradients are those of the magnetic state, whose order, uneven filling of the orbitals or slight distortion can give a site a gradient or an asymmetry that the structure's symmetry forbids. Where it makes a site's atoms differ, the largest is given. Vzz runs from −0.43 to +0.80 at Cu and from −10.5 to −8.3 at O. An NQR line leaves out the hyperfine field of that order, which would split it.", "The remaining notes are on the crystal's structure and ground state.", "In its magnetic order, a distortion strains the crystal by up to 0.3% and shifts atoms by up to 0.03 Å, which is averaged out in the structure that is given."]}, "run_times": {"this_property": ["r²SCAN single point with electric field gradients, 2 runs (15 atoms, spin-polarised): 53 s (8×8×8 k-mesh) and 94 s (10×10×10 k-mesh) on 16 vCPUs (AMD EPYC).", "r²SCAN single point (15 atoms, 8×8×8 k-mesh, spin-polarised): 62 s on 16 vCPUs (AMD EPYC).", "Together these used 56 vCPU-minutes."]}}